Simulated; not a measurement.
{"formula": "Sr4Nb2O9", "space_group": "P6_3/m", "property": "effective masses", "method": {"name": "r²SCAN without spin–orbit coupling or phonons, as the bare bands' conductivity masses, averaged over each edge's carriers at 300 K", "program": "The DFT code and BoltzTraP2 26.3.1"}, "notes": ["A carrier's mass is the harmonic mean over directions.", "The distance to the next band is the least at one k-point, among the states within 0.1 eV of the edge.", "A density-of-states mass gives the effective density of states at 300 K, and can lie under the conductivity mass where a band isn't parabolic.", "The remaining notes are on the crystal's structure and ground state.", "In a wide-gap oxide of Ti, V, Nb, Ta, Mo or W, the gap in r²SCAN is typically 0 to 15% below the measured edge of absorption, by our tests."], "caution": "Some of these results are doubtful; see the notes after them.", "structure": {"cell": {"a": 5.884, "c": 15.692}, "sites": [["Sr", "2a", 0, 0, 0.25], ["Sr", "2b", 0, 0, 0], ["Sr", "4f", "1/3", "2/3", 0.139], ["Nb", "4f", "1/3", "2/3", 0.6542], ["O", "6h", 0.448, 0.0375, 0.25], ["O", "12i", 0.0826, 0.3502, 0.6031]], "relaxed_in": "r²SCAN", "starting_structure": "a calculated one from the Alexandria database"}, "values": {"electron_mass_mₑ": 3.3, "electron_masses_by_direction_mₑ": {"in the ab plane": 3.0, "along c": 4.4}, "electron_density_of_states_mass_mₑ": 2.7, "effective_density_of_conduction_states_at_300_K_per_cm3": 1.1e+20, "conduction_bottom_at": "Γ", "distance_to_the_next_conduction_band_eV": 0.0, "hole_mass_mₑ": 5.3, "hole_masses_by_direction_mₑ": {"in the ab plane": 4.0, "along c": 16}, "hole_density_of_states_mass_mₑ": 11, "effective_density_of_valence_states_at_300_K_per_cm3": 9.1e+20, "valence_top_at": "M", "distance_to_the_next_valence_band_eV": 0.0}, "ground_state": {"method": "r²SCAN", "program": "dft", "energy_above_hull_meV_per_atom": 0, "magnetic_order": "none"}, "notes_on_the_results": {"on_the_method": {"known_error": "We have no test on bands as narrow as its electrons' and holes', whose masses depend strongly on the functional, and whose real carriers often hop as small polarons."}}, "run_times": {"this_property": ["r²SCAN single point with band energies, 5 runs (30 atoms, 32 k-points): from 9 s (bands at 18 k-points) to 58 s (bands at 320 k-points) on 16 vCPUs (AMD EPYC), summing to 2.4 min.", "BoltzTraP2, band interpolation and Boltzmann transport (30 atoms, 16 bands, 144 irreducible k-points): 6 s on 4 vCPUs (Intel Xeon).", "Together these used 38 vCPU-minutes."]}}